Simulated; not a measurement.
{"formula": "CaLa2Te4", "space_group": "P2/m", "property": "effective masses", "method": {"name": "r²SCAN+rVV10 without spin–orbit coupling or phonons, as the bare bands' conductivity masses, averaged over each edge's carriers at 300 K", "program": "The DFT code and BoltzTraP2 26.3.1", "known_error": "In our tests against HSE06 with spin–orbit coupling, r²SCAN's mean masses were 8% off for the electrons of 12 semiconductors and 13% off for the holes of nine, which were mostly too light."}, "notes": ["A carrier's mass is the harmonic mean over directions.", "The distance to the next band is the least at one k-point, among the states within 0.1 eV of the edge.", "Spin–orbit coupling on its heavy atoms can change the masses markedly.", "The remaining notes are on the crystal's structure and ground state.", "Without spin–orbit coupling, a narrow gap in r²SCAN+rVV10 of a compound of Sb, Te, Hg or Tl can be too wide as well as too narrow.", "With spin–orbit coupling a gap in r²SCAN+rVV10 is usually too narrow, so it needn't be nearer the real one than the gap without."], "structure": {"cell": {"a": 7.694, "b": 4.597, "c": 7.882, "beta": 108.81}, "sites": [["Ca", "1a", 0, 0, 0], ["La", "1e", 0.5, 0.5, 0], ["La", "1g", 0.5, 0, 0.5], ["Te", "2m", 0.2511, 0, 0.753], ["Te", "2n", 0.2413, 0.5, 0.2538]], "relaxed_in": "r²SCAN+rVV10", "starting_structure": "a guess, made by putting other elements into another crystal's structure, and relaxing or resizing it with learned potentials"}, "values": {"electron_mass_mₑ": 0.44, "electron_masses_by_direction_mₑ": {"along [101]": 0.31, "along b": 0.31, "along [10−1]": 2.5}, "electron_density_of_states_mass_mₑ": 0.62, "effective_density_of_conduction_states_at_300_K_per_cm3": 1.2e+19, "conduction_bottom_at": "Γ", "distance_to_the_next_conduction_band_eV": 0.08, "hole_mass_mₑ": 1.1, "hole_masses_by_direction_mₑ": {"at 10° from the normal to the bc plane": 0.54, "at 10° from c": 1.8, "along b": 2.4}, "hole_density_of_states_mass_mₑ": 1.7, "effective_density_of_valence_states_at_300_K_per_cm3": 5.5e+19, "valence_top_at": "Γ", "distance_to_the_next_valence_band_eV": 0.02}, "ground_state": {"method": "r²SCAN+rVV10", "program": "dft", "energy_above_hull_meV_per_atom": 90, "magnetic_order": "none"}, "notes_on_the_results": {"notes": ["The remaining notes are on the crystal's structure and ground state.", "Another structure of this formula, one from the Materials Project in space group I-42d, lies 71 meV per atom below the crystal."]}, "run_times": {"this_property": ["r²SCAN+rVV10 single point with band energies, 3 runs (7 atoms, 36 k-points): from 7 s (bands at 1 k-point) to 16 s (bands at 63 k-points) on 4 vCPUs (AMD EPYC), summing to 39 s.", "r²SCAN+rVV10 single point with band energies, 4 runs (7 atoms, 36 k-points): from 10 s (bands at 258 k-points) to 14 s (bands at 320 k-points) on 16 vCPUs (AMD EPYC), summing to 49 s.", "BoltzTraP2, band interpolation and Boltzmann transport (7 atoms, 5 bands, 641 irreducible k-points): 28 s on 4 vCPUs (AMD EPYC).", "Together these used 18 vCPU-minutes."]}}